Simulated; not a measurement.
{"formula": "Ti2V3Cr", "space_group": "R-3m", "property": "relaxed structure and formation energy", "method": {"name": "r²SCAN", "program": "dft", "known_error": "On magnetic metals in our tests, it missed measured formation enthalpies by 0.08 eV per atom and volumes by 2% on average. Its competing phases and elements may have used any of our builds. Put on one zero, their energies agreed within 0.13 meV per atom in nine of ten, but about one magnetic run in fifty ended in another state."}, "notes": ["A learned potential took the relaxation's first steps, and DFT finished it. No distortion of lower symmetry was looked for, except any that an order of spins or orbitals brings, so the crystal may be unstable against one.", "The hull is built from a list of measured and predicted phases of these elements, in the same method. Most of those were relaxed by a learned potential and then loosely by DFT, which in a few left the potential's cell as it was.", "In our tests the cohesive energies of 22 transition metals missed by 0.4 eV per atom on average, and a compound carries its elements' errors in proportion.", "The states at the Fermi level are averaged over about 0.1 eV.", "The formation energy is relative to ω-Ti (lower in r²SCAN than its usual form), bcc V and antiferromagnetic bcc Cr.", "Our list of phases has no other structure of this formula, so none was compared.", "r²SCAN puts the magnetic metals Cr, Fe and Co too low in energy beside many of their compounds, so one that has been made can seem unstable, most of all where that element is among its competing phases. In our tests, the formation energies of CoSb, Co₂P, Zr₂Co, HfCo₂, FeGe, FeSi and Cr₃Si lay about 0.1 to 0.2 eV per atom above measured ones, but those of Pt's alloys with Cr or Fe (CrPt₃, FePt, FePt₃ and Fe₃Pt) lay about as far below.", "r²SCAN can give a metal moments that are too large, or that the real one lacks, and can choose the wrong order."], "caution": "Some of these results are doubtful; see the notes after them.", "structure": {"cell": {"a": 5.068, "c": 11.903}, "sites": [["Ti", "6c", 0, 0, 0.3742], ["V", "9d", 0.5, 0, 0.5], ["Cr", "3a", 0, 0, 0]], "relaxed_in": "r²SCAN", "before_relaxation": {"source": "a guess, made by putting other elements into a known structure and scaling its cell", "space_group": "R-3m", "cell": {"a": 4.954, "c": 12.115}, "sites": [["Ti", "6c", 0, 0, 0.3743], ["V", "9d", 0.5, 0, 0.5], ["Cr", "3a", 0, 0, 0]]}}, "values": {"formation_energy_eV_per_atom": 0.071, "energy_above_hull_meV_per_atom": 83, "cohesive_energy_eV_per_atom": 4.41, "band_gap_eV": 0.0, "states_at_fermi_level_per_eV_per_atom": 1.52, "unenhanced_sommerfeld_coefficient_mJ_per_K2_per_mol_of_atoms": 3.58, "density_g_per_cm3": 5.66, "volume_Å3_per_atom": 14.71, "magnetic_order": "ferrimagnetic", "kind_of_order_is_decided_in_this_method": false, "net_moment_μB_per_formula_unit": 2.01, "dimensions_of_bonding": 3, "is_polar": false, "nearest_neighbours_Å": {"V–Cr": 2.46, "Ti–V": 2.87}, "neighbours": {"Ti": "9 V (3 at 2.87 and 6 at 2.94 Å), 3 Cr at 2.97 Å and 4 Ti (1 at 2.99 and 3 at 3.08 Å)", "V": "2 Cr at 2.46 Å, 4 V at 2.53 Å and 6 Ti (2 at 2.87 and 4 at 2.94 Å) [icosahedron]", "Cr": "6 V at 2.46 Å and 6 Ti at 2.97 Å [icosahedron]"}, "lowest_mixture_of_other_formulas": [{"formula": "TiV2", "space_group": "I4/mmm", "share_of_atoms": 0.75, "formation_energy_eV_per_atom": -0.016, "structure_is_from": "Alexandria"}, {"formula": "Cr", "share_of_atoms": 0.167}, {"formula": "Ti", "share_of_atoms": 0.083}], "energy_above_that_mixture_meV_per_atom": 83}, "notes_on_the_results": {"notes": ["The magnetic order is undecided, since the lowest states are too close to rank with confidence."]}, "run_times": {"relaxation_and_ground_state": ["The learned potential PET-OMat, first guess at the structure, which DFT may not use (6 atoms): 19 s on 4 vCPUs (Intel Xeon).", "r²SCAN single point, 3 runs (spin-polarised): from 23 s (6 atoms, 5×5×5 k-mesh) to 2.5 min (6 atoms, 8×8×8 k-mesh, light settings) on 4 vCPUs (AMD EPYC), summing to 5.3 min.", "r²SCAN single point, 2 runs (12 atoms, 256 k-points, spin-polarised, light settings): 1.8 to 4.1 min each on 16 vCPUs (AMD EPYC).", "r²SCAN relaxation, 3 runs (spin-polarised): from 12 s (6 atoms, 7×7×7 k-mesh, 7 steps) to 80 s (12 atoms, 240 k-points, 8 steps) on 16 vCPUs (AMD EPYC), summing to 1.8 min.", "r²SCAN relaxation (6 atoms, 448 k-points, 6 steps): 15 s on 4 vCPUs (AMD EPYC).", "r²SCAN single point, 12 runs: from 8 s (6 atoms, 8×8×8 k-mesh, light settings) to 33 s (12 atoms, 256 k-points, spin-polarised, light settings) on 4 vCPUs (AMD EPYC), summing to 3.6 min.", "r²SCAN single point, 5 runs (12 atoms, 256 k-points, spin-polarised, light settings): 19 to 64 s each on 16 vCPUs (AMD EPYC), summing to 3.2 min.", "r²SCAN relaxation, 2 runs (spin-polarised): 76 s (6 atoms, 7×7×7 k-mesh, 10 steps) and 2.7 min (12 atoms, 240 k-points, 9 steps) on 16 vCPUs (AMD EPYC).", "r²SCAN single point with band energies (6 atoms, 10×10×10 k-mesh, bands at 247 k-points, spin-polarised): 14 s on 16 vCPUs (AMD EPYC).", "Together these used 4.7 vCPU-hours."]}}